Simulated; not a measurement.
{"formula": "TiCr2Al5", "space_group": "I4/mmm", "property": "magnetic ground state among collinear orders", "method": {"name": "r²SCAN", "program": "dft", "known_error": "On metals of V to Ni other than oxides and halides in our tests, it told rightly whether a magnet has a net moment or is an antiferromagnet in 82 of 96, made strong magnets' net moments 14% too large on average, and gave moments to 13 of 22 that have no magnetic order. Its competing phases and elements may have used any of our builds. Put on one zero, their energies agreed within 0.13 meV per atom in nine of ten, but about one magnetic run in fifty ended in another state."}, "notes": ["The moments are spins alone, and a site's is that within a sphere whose radius is about 0.4 of its atom's shortest bond.", "r²SCAN puts the magnetic metals Cr, Fe and Co too low in energy beside many of their compounds, so one that has been made can seem unstable, most of all where that element is among its competing phases.", "Plain r²SCAN's moments in the antiferromagnetic metals that we tested were about right where the measured ones are large, but 1 to 2 μB too high where those are about 2 μB or less. Plain r²SCAN also gives moments, small or large, to many metals that have no magnetic order."], "caution": "Some of these results are doubtful; see the notes after them.", "values": {"magnetic_order": "antiferromagnetic", "kind_of_order_is_decided_in_this_method": true, "net_moment_μB_per_formula_unit": 0.0, "site_moments_μB": {"Cr": [3.0, -3.0]}, "list_of_orders": [{"order": "the ground state's order (spins opposed in all of the Cr–Cr pairs at 2.80 Å and all at 7.59 Å)", "energy_meV_per_magnetic_atom": -103}, {"order": "spins opposed in all of the Cr–Cr pairs at 2.80 Å and none at 7.59 Å", "energy_meV_per_magnetic_atom": -46}, {"order": "spins opposed in 3/4 of the Cr–Cr pairs at 2.80 Å and all at 7.59 Å", "energy_meV_per_magnetic_atom": -32}, {"order": "spins opposed in none of the Cr–Cr pairs at 2.80 Å and all at 7.59 Å", "energy_meV_per_magnetic_atom": -23}, {"order": "parallel spins", "energy_meV_per_magnetic_atom": 0}]}, "structure": {"cell": {"a": 3.954, "c": 15.403}, "sites": [["Ti", "2a", 0, 0, 0], ["Cr", "4e", 0, 0, 0.2459], ["Al", "2b", 0, 0, 0.5], ["Al", "8g", 0, 0.5, 0.1314]], "relaxed_in": "r²SCAN", "starting_structure": "a calculated one from the Alexandria database"}, "ground_state": {"method": "r²SCAN", "program": "dft", "energy_above_hull_meV_per_atom": 62}, "notes_on_the_results": {"notes": ["By their coarse meshes of k-points, the list's energies can be several meV off.", "Spins are opposed in all of the Cr–Cr pairs at 2.80 Å and in none at 3.95 Å. The spins form alternating (101) layers, 1.9 Å apart.", "This is the lowest state found from ten collinear starts. The list's distances and energies, per Cr, are from rougher runs with fewer k-points, on the structure relaxed from parallel spins. With the two compared states relaxed and with the full k-points, this state lies 133 meV per Cr below parallel spins. The list leaves out further states, from +14.0 up."]}}